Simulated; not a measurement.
{"material": "LaYO₃/Ca₀.₅Pb₀.₅ZrO₃ on BaSnO₃(001)", "family": "junctions of perovskite oxides", "design": {"substrate": "BaSnO3", "face": "001", "first": "LaYO3", "second": "Ca0.5Pb0.5ZrO3"}, "junction": "LaYO₃/Ca₀.₅Pb₀.₅ZrO₃ on BaSnO₃(001)", "structure": "perovskite", "substrate": "BaSnO₃", "face": "(001)", "method": {"program": "dft", "version": "0.2.0 for most permittivities and relaxations of superlattices", "settings": "PAW at 520 eV. Each layer is relaxed in r²SCAN as a strained bulk crystal. Its band edges are those of a dielectric-dependent hybrid, which is PBE0 with its share of exact exchange set once to the inverse of the layer's electronic permittivity in r²SCAN. r²SCAN adds the shifts from a finer k-mesh and from spin–orbit coupling. The potentials at the atoms of an r²SCAN superlattice line up the two layers, whose middles are held while the interfaces relax, and the barriers are the mean of its two interfaces'."}, "check_against_measurements": {"summary": "The barrier for holes was compared with five measured junctions (Schafranek et al., 2011; Treske et al., 2015; Baniecki et al., 2017; Kim et al., 2019; Hoffmann et al., 2026), which are too few for a verdict. Two of the five are photoemission values that their authors think 0.3 and 0.4 eV too small, and two more junctions were left out since laboratories disagree. Its mean error was 0.58 eV in a value, more than the measured values' mean size of 0.34 eV, and 0.43 eV in a change between two junctions, which beats predicting no change (0.73 eV) only through one of the five. Two barriers calculated as 1.1 eV were measured as 0.16 and 0.30 eV, and one calculated as −0.54 eV as 0.15 eV. HSE06, which hadn't been chosen beforehand, did better on the same five, with 0.37 eV in a value and 0.16 eV in a change. The barrier for electrons did worse than predicting no change, with a mean error of 1.2 eV on six junctions, whose values were derived from valence offsets and gaps, or from tunnelling fits that their authors call underestimates (Kim et al., 2017 and 2019; Cho et al., 2021). Alloys and the gaps are unchecked.", "properties": {"barrier for holes": {"bar": "missed, with too few cases, an error in a change of 0.43 eV, against a bar of 0.35 and 0.73 for predicting no change, and an error in a value of 0.58 eV, against a bar of 0.17", "least_change_taken_as_resolved": "0.75 eV"}}, "failed": {"barrier for electrons": "an error in a change of 0.83 eV, against a bar of 0.13 and 0.27 for predicting no change"}}, "warnings": "An alloy is one small ordered cell, the interfaces are undoped, and the atoms don't vibrate. Whether a layer could be grown, or would relax its strain, separate or take another structure, is untested. Each bulk layer keeps a centre of inversion, so a ferroelectric is calculated unpolarised. The superlattice's free planes can polarise. In five junctions with a titanate, barring their moves in the plane changed the r²SCAN line-up by up to 0.05 eV. Relaxed in the DFT code's r²SCAN, eleven alloys' lattice constants lay from 0.1% below to 0.8% above the interpolated ones, so an alloy's strains can be out by that much. Two B cations in equal amounts are in rock-salt order, whose gap may be far from a random alloy's. The layers share an AO plane at one interface and a BO₂ plane at the other, and the barriers are the mean of the two. Those planes leave no charge even where the cations' valences differ, so any electron gas is left out.", "definitions": "The barrier for electrons is the second layer's conduction edge less the first's, and that for holes is the first's valence edge less the second's. Of the four methods, the last is the result, and the only one that the check against measurements speaks of. The substrate only sets the lattice in the plane. Strain is positive under tension, against a lattice that in an alloy is interpolated linearly between calculated ones.", "barriers_from_the_first_layer_into_the_second_eV": {"r²SCAN": {"electrons": -1.243, "holes": -0.423}, "HSE06": {"electrons": -1.408, "holes": -0.728}, "dielectric-dependent hybrid": {"electrons": -1.515, "holes": -0.891}, "that hybrid with spin–orbit coupling": {"electrons": -1.6, "holes": -0.891}}, "calculated_alignment": "straddling (type I)", "layers": [{"material": "LaYO₃", "is_an_ordered_model_of_an_alloy": false, "strains_along_the_cell_vectors_in_the_plane_percent": [-2.63, -2.63], "principal_strains_in_the_plane_percent": [-2.63, -2.63], "strain_along_the_growth_percent": 3.25, "mean_bonds_A": {"Y–O": 2.248}, "mean_B_O_B_angles_degrees": {"in the plane": 138.9, "across the plane": 139.9}, "electronic_permittivity_r2scan": 4.25, "share_of_exact_exchange": 0.235, "orbitals_of_the_edges_r2scan": {"valence": {"O 2p": 0.927, "Y 4p": 0.009, "La 5p": 0.026, "La 5d": 0.019, "La 4f": 0.008}, "conduction": {"O 2p": 0.02, "Y 4d": 0.375, "La 5d": 0.115, "La 4f": 0.489}}, "gap_eV": {"r²SCAN": 5.04, "HSE06": 6.261, "dielectric-dependent hybrid": 6.853, "that hybrid with spin–orbit coupling": 6.851}, "structure_before_relaxing_A": {"symbols": ["O", "O", "O", "O", "O", "O", "O", "O", "O", "O", "O", "O", "Y", "Y", "Y", "Y", "La", "La", "La", "La"], "cell": [[5.842, 0.0, 0.0], [0.0, 5.842, 0.0], [0.0, 0.0, 8.622969]], "positions": [[1.31445, 1.60655, -0.215556], [4.23545, 1.31445, 0.215556], [1.60655, 4.52755, -0.215556], [4.52755, 4.23545, 0.215556], [0.292125, 0.0, 2.155742], [2.628875, 2.921, 2.155742], [1.31445, 1.60655, 4.527041], [4.23545, 1.31445, 4.095929], [1.60655, 4.52755, 4.527041], [4.52755, 4.23545, 4.095929], [-0.292125, 0.0, 6.467227], [3.213125, 2.921, 6.467227], [0.0, 0.0, 0.0], [2.921, 2.921, 0.0], [0.0, 0.0, 4.311485], [2.921, 2.921, 4.311485], [2.921, 0.0, 2.155742], [0.0, 2.921, 2.155742], [2.921, 0.0, 6.467227], [0.0, 2.921, 6.467227]]}, "structure_after_relaxing_A": {"symbols": ["O", "O", "O", "O", "O", "O", "O", "O", "O", "O", "O", "O", "Y", "Y", "Y", "Y", "La", "La", "La", "La"], "cell": [[5.842, 0.0, 0.0], [0.0, 5.842, 0.0], [0.0, 0.0, 8.761569]], "positions": [[1.152742, 1.769144, 8.120899], [4.073742, 1.151856, 0.640671], [1.768258, 4.690144, 8.120899], [4.689258, 4.072856, 0.640671], [0.737115, 0.307702, 2.190392], [2.183885, 3.228702, 2.190392], [1.152742, 1.769144, 5.021456], [4.073742, 1.151856, 3.740114], [1.768258, 4.690144, 5.021456], [4.689258, 4.072856, 3.740114], [5.104885, -0.307702, 6.571177], [3.658115, 2.613298, 6.571177], [0.0, 0.0, -0.0], [2.921, 2.921, -0.0], [-0.0, 0.0, 4.380785], [2.921, 2.921, 4.380785], [3.031369, -0.267573, 2.190392], [-0.110369, 2.653427, 2.190392], [2.810631, 0.267573, 6.571177], [0.110369, 3.188573, 6.571177]]}}, {"material": "Ca₀.₅Pb₀.₅ZrO₃", "is_an_ordered_model_of_an_alloy": true, "strains_along_the_cell_vectors_in_the_plane_percent": [1.46, 1.46], "principal_strains_in_the_plane_percent": [1.46, 1.46], "strain_along_the_growth_percent": -0.99, "mean_bonds_A": {"Zr–O": 2.115}, "mean_B_O_B_angles_degrees": {"in the plane": 152.9, "across the plane": 148.7}, "electronic_permittivity_r2scan": 5.03, "share_of_exact_exchange": 0.199, "orbitals_of_the_edges_r2scan": {"valence": {"O 2p": 0.759, "Pb 6s": 0.23, "Pb 6p": 0.008}, "conduction": {"O 2s": 0.005, "O 2p": 0.012, "Zr 4d": 0.939, "Pb 6p": 0.039}}, "gap_eV": {"r²SCAN": 3.375, "HSE06": 4.125, "dielectric-dependent hybrid": 4.447, "that hybrid with spin–orbit coupling": 4.36}, "structure_before_relaxing_A": {"symbols": ["O", "O", "O", "O", "O", "O", "O", "O", "O", "O", "O", "O", "Zr", "Zr", "Zr", "Zr", "Ca", "Pb", "Ca", "Pb"], "cell": [[5.842, 0.0, 0.0], [0.0, 5.842, 0.0], [0.0, 0.0, 8.073537]], "positions": [[1.31445, 1.60655, -0.201815], [4.23545, 1.31445, 0.201815], [1.60655, 4.52755, -0.201815], [4.52755, 4.23545, 0.201815], [0.292134, 0.0, 2.018384], [2.628866, 2.921, 2.018384], [1.31445, 1.60655, 4.238583], [4.23545, 1.31445, 3.834954], [1.60655, 4.52755, 4.238583], [4.52755, 4.23545, 3.834954], [-0.292134, 0.0, 6.055153], [3.213134, 2.921, 6.055153], [0.0, 0.0, 0.0], [2.921, 2.921, 0.0], [0.0, 0.0, 4.036768], [2.921, 2.921, 4.036768], [2.921, 0.0, 2.018384], [0.0, 2.921, 2.018384], [2.921, 0.0, 6.055153], [0.0, 2.921, 6.055153]]}, "structure_after_relaxing_A": {"symbols": ["O", "O", "O", "O", "O", "O", "O", "O", "O", "O", "O", "O", "Zr", "Zr", "Zr", "Zr", "Ca", "Pb", "Ca", "Pb"], "cell": [[5.842, 0.0, 0.0], [0.0, 5.842, 0.0], [0.0, 0.0, 8.063478]], "positions": [[1.285654, 1.634465, 7.685215], [4.138138, 1.2216, 0.426781], [1.703862, 4.6204, 7.636697], [4.556346, 4.207535, 0.378263], [0.596637, 0.018565, 2.01587], [2.452658, 3.172383, 2.01587], [1.285654, 1.634465, 4.410003], [4.138138, 1.2216, 3.604958], [1.703862, 4.6204, 4.45852], [4.556346, 4.207535, 3.653476], [5.245363, -0.018565, 6.047609], [3.389342, 2.669617, 6.047609], [-0.0, 0.0, 0.0], [2.921, 2.921, 0.0], [-0.0, 0.0, 4.031739], [2.921, 2.921, 4.031739], [2.979671, -0.232554, 2.01587], [-0.097212, 2.805305, 2.01587], [2.862329, 0.232554, 6.047609], [0.097212, 3.036695, 6.047609]]}}], "superlattice": {"thicknesses_A": {"Ca₀.₅Pb₀.₅ZrO₃": 22.2, "LaYO₃": 28.5}, "atoms_held": [1, 3, 6, 8, 11, 14, 17, 20, 23, 26, 29, 31, 34, 36, 39, 42, 45, 48, 51, 53, 56, 59, 63, 66, 70, 73, 76, 79, 82, 85, 89, 92, 95, 98, 102, 105, 108, 111, 115, 118], "structure_before_relaxing_A": {"symbols": ["O", "O", "O", "O", "O", "O", "O", "O", "O", "O", "O", "O", "O", "O", "O", "O", "O", "O", "O", "O", "O", "O", "O", "O", "O", "O", "O", "O", "O", "O", "O", "O", "O", "Zr", "Zr", "Zr", "Zr", "Zr", "Zr", "Zr", "Zr", "Zr", "Zr", "Zr", "Ca", "Ca", "Ca", "Pb", "Pb", "Pb", "Ca", "Ca", "Pb", "Pb", "Pb", "O", "O", "O", "O", "O", "O", "O", "O", "O", "O", "O", "O", "O", "O", "O", "O", "O", "O", "O", "O", "O", "O", "O", "O", "O", "O", "O", "O", "O", "O", "O", "O", "O", "O", "O", "O", "O", "O", "O", "Y", "Y", "Y", "Y", "Y", "Y", "Y", "Y", "Y", "Y", "Y", "Y", "Y", "La", "La", "La", "La", "La", "La", "La", "La", "La", "La", "La", "La", "La"], "cell": [[5.842, 0.0, 0.0], [0.0, 5.842, 0.0], [0.0, 0.0, 50.649664]], "positions": [[1.285654, 1.634465, 50.271401], [1.285654, 1.634465, 7.685215], [1.285654, 1.634465, 15.748693], [4.138138, 1.2216, 8.490259], [4.138138, 1.2216, 16.553737], [1.703862, 4.6204, 50.222883], [1.703862, 4.6204, 7.636697], [1.703862, 4.6204, 15.700175], [4.556346, 4.207535, 8.441741], [4.556346, 4.207535, 16.505219], [0.596637, 0.018565, 2.01587], [0.596637, 0.018565, 10.079348], [0.596637, 0.018565, 18.142826], [2.452658, 3.172383, 2.01587], [2.452658, 3.172383, 10.079348], [2.452658, 3.172383, 18.142826], [1.285654, 1.634465, 4.410003], [1.285654, 1.634465, 12.473481], [1.285654, 1.634465, 20.536959], [4.138138, 1.2216, 3.604958], [4.138138, 1.2216, 11.668436], [4.138138, 1.2216, 19.731914], [1.703862, 4.6204, 4.45852], [1.703862, 4.6204, 12.521998], [1.703862, 4.6204, 20.585476], [4.556346, 4.207535, 3.653476], [4.556346, 4.207535, 11.716954], [4.556346, 4.207535, 19.780432], [5.245363, 5.823435, 6.047609], [5.245363, 5.823435, 14.111087], [3.389342, 2.669617, 6.047609], [3.389342, 2.669617, 14.111087], [3.389342, 2.669617, 22.174565], [0.0, -0.0, -0.0], [0.0, -0.0, 8.063478], [0.0, -0.0, 16.126956], [2.921, 2.921, 8.063478], [2.921, 2.921, 16.126956], [0.0, -0.0, 4.031739], [0.0, -0.0, 12.095217], [0.0, -0.0, 20.158695], [2.921, 2.921, 4.031739], [2.921, 2.921, 12.095217], [2.921, 2.921, 20.158695], [2.979671, 5.609446, 2.01587], [2.979671, 5.609446, 10.079348], [2.979671, 5.609446, 18.142826], [5.744788, 2.805305, 2.01587], [5.744788, 2.805305, 10.079348], [5.744788, 2.805305, 18.142826], [2.862329, 0.232554, 6.047609], [2.862329, 0.232554, 14.111087], [0.097212, 3.036695, 6.047609], [0.097212, 3.036695, 14.111087], [0.097212, 3.036695, 22.174565], [1.152742, 1.769144, 23.724286], [1.152742, 1.769144, 32.485856], [1.152742, 1.769144, 41.247424], [4.073742, 1.151856, 25.005628], [4.073742, 1.151856, 33.767196], [4.073742, 1.151856, 42.528766], [4.073742, 1.151856, 0.640671], [1.768258, 4.690144, 23.724286], [1.768258, 4.690144, 32.485856], [1.768258, 4.690144, 41.247424], [4.689258, 4.072856, 25.005628], [4.689258, 4.072856, 33.767196], [4.689258, 4.072856, 42.528766], [4.689258, 4.072856, 0.640671], [0.737115, 0.307702, 26.555348], [0.737115, 0.307702, 35.316918], [0.737115, 0.307702, 44.078486], [2.183885, 3.228702, 26.555348], [2.183885, 3.228702, 35.316918], [2.183885, 3.228702, 44.078486], [1.152742, 1.769144, 29.386412], [1.152742, 1.769144, 38.147982], [1.152742, 1.769144, 46.90955], [4.073742, 1.151856, 28.10507], [4.073742, 1.151856, 36.86664], [4.073742, 1.151856, 45.628208], [1.768258, 4.690144, 29.386412], [1.768258, 4.690144, 38.147982], [1.768258, 4.690144, 46.90955], [4.689258, 4.072856, 28.10507], [4.689258, 4.072856, 36.86664], [4.689258, 4.072856, 45.628208], [5.104885, 5.534298, 22.174564], [5.104885, 5.534298, 30.936133], [5.104885, 5.534298, 39.697702], [5.104885, 5.534298, 48.459272], [3.658115, 2.613298, 30.936133], [3.658115, 2.613298, 39.697702], [3.658115, 2.613298, 48.459272], [-0.0, -0.0, 24.364956], [-0.0, -0.0, 33.126526], [-0.0, -0.0, 41.888094], [2.921, 2.921, 24.364956], [2.921, 2.921, 33.126526], [2.921, 2.921, 41.888094], [2.921, 2.921, -0.0], [-0.0, -0.0, 28.745741], [-0.0, -0.0, 37.50731], [-0.0, -0.0, 46.26888], [2.921, 2.921, 28.745741], [2.921, 2.921, 37.50731], [2.921, 2.921, 46.26888], [3.031369, 5.574427, 26.555348], [3.031369, 5.574427, 35.316918], [3.031369, 5.574427, 44.078486], [5.731631, 2.653427, 26.555348], [5.731631, 2.653427, 35.316918], [5.731631, 2.653427, 44.078486], [2.810631, 0.267573, 22.174564], [2.810631, 0.267573, 30.936133], [2.810631, 0.267573, 39.697702], [2.810631, 0.267573, 48.459272], [0.110369, 3.188573, 30.936133], [0.110369, 3.188573, 39.697702], [0.110369, 3.188573, 48.459272]]}, "structure_after_relaxing_A": {"symbols": ["O", "O", "O", "O", "O", "O", "O", "O", "O", "O", "O", "O", "O", "O", "O", "O", "O", "O", "O", "O", "O", "O", "O", "O", "O", "O", "O", "O", "O", "O", "O", "O", "O", "Zr", "Zr", "Zr", "Zr", "Zr", "Zr", "Zr", "Zr", "Zr", "Zr", "Zr", "Ca", "Ca", "Ca", "Pb", "Pb", "Pb", "Ca", "Ca", "Pb", "Pb", "Pb", "O", "O", "O", "O", "O", "O", "O", "O", "O", "O", "O", "O", "O", "O", "O", "O", "O", "O", "O", "O", "O", "O", "O", "O", "O", "O", "O", "O", "O", "O", "O", "O", "O", "O", "O", "O", "O", "O", "O", "Y", "Y", "Y", "Y", "Y", "Y", "Y", "Y", "Y", "Y", "Y", "Y", "Y", "La", "La", "La", "La", "La", "La", "La", "La", "La", "La", "La", "La", "La"], "cell": [[5.842, 0.0, 0.0], [0.0, 5.842, 0.0], [0.0, 0.0, 50.649664]], "positions": [[1.122722, 1.581215, 50.030254], [1.285654, 1.634465, 7.685215], [1.276116, 1.649278, 15.752551], [4.138138, 1.2216, 8.490259], [4.136291, 1.225329, 16.550664], [1.609672, 4.584106, 49.993391], [1.703862, 4.6204, 7.636697], [1.71331, 4.636721, 15.709345], [4.556346, 4.207535, 8.441741], [4.56304, 4.206188, 16.499934], [0.547205, -0.069381, 1.96889], [0.596637, 0.018565, 10.079348], [0.591595, 0.066443, 18.13676], [2.446941, 3.250332, 2.054185], [2.452658, 3.172383, 10.079348], [2.433682, 3.167876, 18.133891], [1.29562, 1.631749, 4.382909], [1.285654, 1.634465, 12.473481], [1.27709, 1.656845, 20.556079], [4.100408, 1.186452, 3.64945], [4.138138, 1.2216, 11.668436], [4.117371, 1.235546, 19.729782], [1.717519, 4.644625, 4.449689], [1.703862, 4.6204, 12.521998], [1.719724, 4.669809, 20.543953], [4.59303, 4.189115, 3.663497], [4.556346, 4.207535, 11.716954], [4.518194, 4.256448, 19.741352], [5.255186, 5.801524, 6.042136], [5.245363, 5.823435, 14.111087], [3.395399, 2.687912, 6.055292], [3.389342, 2.669617, 14.111087], [3.428757, 2.701787, 22.154507], [-0.078636, -0.025547, -0.05861], [0.0, 0.0, 8.063478], [-0.002433, 0.001228, 16.122521], [2.921, 2.921, 8.063478], [2.922789, 2.92708, 16.124972], [-0.010737, 0.027848, 4.024085], [0.0, 0.0, 12.095217], [-0.027782, -0.004441, 20.152041], [2.944668, 2.920026, 4.030892], [2.921, 2.921, 12.095217], [2.927338, 2.953723, 20.157286], [2.905897, 5.608937, 2.140888], [2.979671, 5.609446, 10.079348], [2.964139, 5.620267, 18.126412], [5.858973, 2.919152, 1.998694], [5.744788, 2.805305, 10.079348], [5.755031, 2.786047, 18.130092], [2.864813, 0.23716, 6.039849], [2.862329, 0.232554, 14.111087], [0.108292, 3.073584, 6.037177], [0.097212, 3.036695, 14.111087], [0.075514, 2.917266, 22.258003], [1.213185, 1.744148, 23.802061], [1.152742, 1.769144, 32.485856], [1.148864, 1.762913, 41.247845], [4.16603, 1.176829, 24.972139], [4.073742, 1.151856, 33.767196], [4.074698, 1.151289, 42.532782], [3.950705, 0.856508, 0.318022], [2.030187, 4.872333, 23.957238], [1.768258, 4.690144, 32.485856], [1.764561, 4.685519, 41.248399], [4.728012, 4.073491, 25.05679], [4.689258, 4.072856, 33.767196], [4.673728, 4.07693, 42.545804], [4.846147, 3.941979, 0.170988], [0.76042, 0.289806, 26.573264], [0.737115, 0.307702, 35.316918], [0.737649, 0.296533, 44.08504], [2.207988, 3.211541, 26.573264], [2.183885, 3.228702, 35.316918], [2.166033, 3.21616, 44.074902], [1.165984, 1.757936, 29.388256], [1.152742, 1.769144, 38.147982], [1.154842, 1.721434, 46.942588], [4.09724, 1.154406, 28.088567], [4.073742, 1.151856, 36.86664], [4.084809, 1.138706, 45.609956], [1.767813, 4.671964, 29.407379], [1.768258, 4.690144, 38.147982], [1.746139, 4.648073, 46.930762], [4.704647, 4.061928, 28.124713], [4.689258, 4.072856, 36.86664], [4.675122, 4.052397, 45.663532], [5.249755, 5.899696, 22.155275], [5.106911, 5.532569, 30.94174], [5.104885, 5.534298, 39.697702], [5.151015, 5.576357, 48.503961], [3.664235, 2.606754, 30.943128], [3.658115, 2.613298, 39.697702], [3.605669, 2.588287, 48.420777], [0.07098, -0.062788, 24.399539], [0.0, 0.0, 33.126526], [-0.001759, -0.005239, 41.889661], [2.940935, 2.931577, 24.426624], [2.921, 2.921, 33.126526], [2.913356, 2.914556, 41.888322], [2.944065, 2.85327, -0.068319], [0.009556, -0.01261, 28.75416], [0.0, 0.0, 37.50731], [0.006878, -0.018607, 46.265975], [2.935683, 2.91733, 28.754404], [2.921, 2.921, 37.50731], [2.889525, 2.882708, 46.261078], [3.057923, 5.576903, 26.516667], [3.031369, 5.574427, 35.316918], [3.032639, 5.558018, 44.07725], [5.750631, 2.622062, 26.586179], [5.731631, 2.653427, 35.316918], [5.709599, 2.640726, 44.086601], [2.862246, 0.257826, 22.231916], [2.813357, 0.263913, 30.939753], [2.810631, 0.267573, 39.697702], [2.791379, 0.202746, 48.507965], [0.11663, 3.185733, 30.932275], [0.110369, 3.188573, 39.697702], [0.067497, 3.159955, 48.479215]]}}, "run_times": ["r²SCAN relaxation of a strained layer in the DFT code, 4 runs (20 atoms): 40 to 56 s each on 16 vCPUs (AMD EPYC).", "r²SCAN bands and permittivity of a strained layer in the DFT code, 2 runs (20 atoms): 76 to 104 s each on 16 vCPUs (AMD EPYC, Intel Xeon).", "r²SCAN, HSE06, dielectric-dependent hybrid and spin–orbit levels of a strained layer in the DFT code, 2 runs (20 atoms): 141 to 153 s each on 16 vCPUs (AMD EPYC).", "r²SCAN relaxation of the superlattice (120 atoms): 241 s on 16 vCPUs (AMD EPYC)."]}